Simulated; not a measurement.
{"material": "amorphous Si₅₇Mg₄₃ oxide", "nominal_atomic_percent": {"Mg": 16.73, "O": 61.09, "Si": 22.18}, "how_its_cells_were_made": "The learned potential PET-MAD-S 1.6 cooled 6 melts of about 99 atoms (starting temperature 3700 to 4200 K) at 81 to 93 K/ps, with its pressure corrected to DFT's, to 45% of their starting temperature, and then to 300 K in a few ps. VASP, in r²SCAN+rVV10 without spin, then relaxed each glass's atoms and volume at 0 K. Springs kept the hot anions from pairing. So fast a quench leaves more disorder than a real glass has, and the composition may really crystallise or unmix.", "cell": "Number 3 of 6. One cell's values scatter about the glass's.", "atoms_in_the_cell": {"Mg": 17, "O": 61, "Si": 22}, "structure": {"method": "A learned potential's quench, last relaxed in r²SCAN+rVV10 by our DFT code.", "cubic_cell_side_angstrom": 10.712, "positions_angstrom": {"Mg": [[10.39, 5.93, 9.05], [7.67, 10.19, 9.65], [1.37, 2.03, 7.67], [8.98, 7.97, 0.34], [10.17, 3.91, 3.87], [0.27, 6.3, 6.15], [8.1, 10.7, 3.38], [10.64, 0.92, 5.07], [5.94, 1.23, 5.32], [5.08, 9.54, 7.22], [0.72, 6.48, 2.01], [7.03, 4.73, 5.3], [3.17, 7.2, 7.46], [4.31, 0.03, 2.8], [3.43, 2.37, 0.13], [0.47, 2.95, 10.57], [5.44, 7.78, 3.24]], "O": [[1.85, 1.16, 5.87], [5.79, 3.16, 5.43], [5.57, 5.06, 6.98], [5.44, 3.74, 2.79], [7.65, 9.06, 6.44], [9.25, 3.35, 0.6], [9.4, 7.56, 4.79], [2.71, 7.26, 1.06], [8.22, 0.52, 7.9], [7.16, 8.45, 0.21], [2.11, 3.2, 9.38], [8.38, 3.16, 7.85], [7.39, 6.62, 6.16], [3.31, 9.06, 7.96], [9.98, 9.96, 3.9], [5.02, 7.61, 6.77], [4.66, 7.68, 10.26], [4.38, 1.61, 1.66], [2.93, 9.7, 10.53], [10.28, 4.91, 7.39], [0.14, 2.11, 3.47], [6.11, 9.39, 8.85], [2.05, 9.45, 5.22], [2.29, 0.5, 3.3], [3.82, 2.94, 7.22], [3.58, 4.71, 5.25], [7.44, 5.08, 1.54], [6.62, 6.78, 8.76], [6.84, 2.55, 1.15], [2.03, 7.01, 5.94], [4.29, 0.1, 4.83], [9.31, 9.11, 9.41], [8.75, 0.8, 1.74], [4.59, 9.09, 1.82], [0.01, 7.51, 7.89], [6.27, 1.09, 3.31], [9.19, 6.05, 10.61], [3.71, 7.75, 3.98], [10.44, 2.38, 6.44], [9.91, 7.94, 2.04], [10.44, 1.91, 9.05], [2.57, 3.02, 3.57], [1.02, 7.74, 3.65], [0.97, 9.9, 8.83], [8.2, 0.66, 5.3], [10.06, 9.91, 6.83], [8.83, 4.1, 5.31], [4.91, 2.16, 9.58], [3.4, 4.71, 0.32], [0.93, 4.85, 4.72], [2.51, 5.43, 2.75], [5.32, 0.78, 7.2], [5.01, 6.14, 1.85], [0.88, 5.13, 10.46], [2.71, 5.77, 8.59], [10.02, 5.09, 2.3], [8.08, 1.43, 10.01], [1.64, 2.15, 1.21], [6.49, 5.92, 3.85], [2.93, 0.85, 8.53], [7.1, 8.64, 3.98]], "Si": [[8.28, 1.98, 0.82], [5.73, 2.22, 2.25], [3.75, 8.52, 0.59], [2.33, 7.95, 4.68], [2.56, 10.02, 8.96], [8.89, 1.84, 8.64], [4.62, 3.92, 6.22], [3.46, 5.84, 1.49], [4.4, 1.68, 8.17], [8.98, 4.95, 1.07], [6.16, 5.15, 2.5], [6.16, 8.04, 9.73], [9.51, 3.65, 6.72], [6.12, 6.57, 7.24], [10.22, 8.43, 3.56], [10.43, 9.05, 8.24], [2.68, 0.19, 4.94], [1.6, 1.94, 2.8], [2.39, 4.51, 4.17], [7.84, 7.94, 5.23], [2.32, 4.77, 9.73], [8.53, 10.42, 6.54]]}}, "density": {"method": "The volume that VASP's r²SCAN+rVV10 gave after the learned potential's quench.", "known_error": "It was 4% from the measured density (root mean square) in 45 oxide glasses and dense films.", "g_per_cm3": 2.71}, "thermal_conductivity": {"method": "Calculated by the harmonic theory of Allen and Feldman, in r²SCAN+rVV10 without spin, by our plane-wave PAW DFT code. That relaxed the cell's atoms again at its volume, to 0.003 eV/Å, and found its force constants by perturbation theory, at 500 eV and Γ. They were interpolated to 4×4×4 wavevectors, with the long-ranged forces of the Born charges. A mode's diffusivity sums its couplings to the others by the heat flux, and we gave that sum's delta function a Gaussian's standard deviation of 1.4 meV, which is four spacings of the lower half of the modes. The modes have Bose–Einstein statistics, and the structure is frozen at every temperature. Anharmonicity, the long free paths of sound waves, any electrons' heat and a film's interfaces are left out.", "known_error": "It usually reads low, and it failed its check on films. For about 55 bulk oxide glasses at room temperature, it gave a median 0.8 of the measured value, and 0.65 to 1.1 for eight in ten. About a quarter of those were measured as diffusivities, which we multiplied by our own heat capacities. For 19 oxide and nitride films the median was 0.8 too, but that range was 0.5 to 1.6, and it predicted the changes between one laboratory's films no better than assuming none. In–Zn and In–Ga–Zn oxides read 0.45 to 0.75, and no oxide of Hf or Zr could be checked. Other temperatures are nearly unchecked, and the cold values can be much lower still, as Si₃N₄'s was at 100 K.", "at_300_k_w_per_m_k": 1.05, "along_x_y_and_z_at_300_k_w_per_m_k": [0.986, 1.08, 1.1], "by_temperature_w_per_m_k": {"100 K": 0.5, "150 K": 0.721, "200 K": 0.872, "250 K": 0.978, "300 K": 1.05, "400 K": 1.15, "500 K": 1.21, "600 K": 1.25}}, "dielectric_response": {"method": "Perturbation theory in r²SCAN+rVV10 by our DFT code, on a shifted 2×2×2 mesh, with the ions' part from the harmonic modes at Γ. One soft mode can dominate that part in a cell.", "known_error": "These weren't themselves checked against measurements. In 356 oxide cells both constants were a median 2% above those of a method in VASP, whose static constant erred by about 25% against measured oxides. That one was 1.6 to 1.8 times too high for five of nine films with much La or Zr, and only 0.4 to 0.6 of the four highest measured constants, those of Nb₂O₅, SrTa₂O₆, LaLuO₃ and a bismuth borate.", "electronic_dielectric_constant": 2.51, "static_dielectric_constant": 7.2, "mean_born_charges_e": {"Mg": 2.04, "O": -1.68, "Si": 3.08}}, "run_times": ["r²SCAN+rVV10 relaxation, perturbation theory with a field and Allen–Feldman sums in our DFT code (100 atoms): 407 s on 16 vCPUs (AMD EPYC)."]}